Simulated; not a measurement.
{"formula": "Cs2MgSiS4", "space_group": "Fddd", "property": "effective masses", "method": {"name": "r²SCAN+rVV10 without spin–orbit coupling or phonons, as the bare bands' conductivity masses, averaged over each edge's carriers at 300 K", "program": "The DFT code and BoltzTraP2 26.3.1", "known_error": "In our tests against HSE06 with spin–orbit coupling, r²SCAN's mean masses were 8% off for the electrons of 12 semiconductors and 13% off for the holes of nine, which were mostly too light."}, "notes": ["A carrier's mass is the harmonic mean over directions.", "The distance to the next band is the least at one k-point, among the states within 0.1 eV of the edge.", "The remaining notes are on the crystal's structure and ground state.", "The gap in r²SCAN+rVV10 is typically 20 to 30% too narrow, by our tests."], "structure": {"origin_choice": 2, "cell": {"a": 5.876, "b": 13.541, "c": 24.576}, "sites": [["Cs", "16g", 0.125, 0.125, 0.3011], ["Mg", "8a", 0.125, 0.125, 0.125], ["Si", "8b", 0.125, 0.125, 0.625], ["S", "32h", 0.0903, 0.2843, 0.8256]], "relaxed_in": "r²SCAN+rVV10", "starting_structure": "a calculated one from the Alexandria database"}, "values": {"electron_mass_mₑ": 0.36, "electron_masses_by_direction_mₑ": {"along a": 0.32, "along b": 0.35, "along c": 0.44}, "electron_density_of_states_mass_mₑ": 0.36, "effective_density_of_conduction_states_at_300_K_per_cm3": 5.4e+18, "conduction_bottom_at": "Γ", "distance_to_the_next_conduction_band_eV": 0.11, "hole_mass_mₑ": 2.3, "hole_masses_by_direction_mₑ": {"along a": 1.6, "along b": 1.7, "along c": 14}, "hole_density_of_states_mass_mₑ": 2.8, "effective_density_of_valence_states_at_300_K_per_cm3": 1.2e+20, "valence_top_at": "Γ", "distance_to_the_next_valence_band_eV": 0.0}, "ground_state": {"method": "r²SCAN+rVV10", "program": "dft", "energy_above_hull_meV_per_atom": 27, "magnetic_order": "none"}, "run_times": {"this_property": ["r²SCAN+rVV10 single point with band energies, 5 runs (16 atoms, 20 k-points): from 5 s (bands at 40 k-points) to 19 s (bands at 173 k-points) on 16 vCPUs, summing to 67 s.", "BoltzTraP2, band interpolation and Boltzmann transport (16 atoms, 8 bands, 291 irreducible k-points): 4 s on 4 vCPUs (AMD EPYC).", "Together these used 18 vCPU-minutes."]}}